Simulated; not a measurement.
{"formula": "C13H12O3", "space_group": "P2_1", "property": "refractive index and optical absorption", "method": {"name": "r²SCAN+rVV10 by independent particles, moved to HSE06's gap, without excitons, local fields, phonons or spin–orbit coupling", "program": "dft", "known_error": "In our tests on three crystals of molecules or rare-gas atoms the refractive index was 6 to 9% too high, partly because their relaxed cells are denser than the measured ones."}, "notes": ["Local fields, which are strong in a molecule or a molecular ion, would lower the index most along its bonds, and can halve the birefringence, though they hardly changed a carbonate's.", "The onsets rest on HSE06's gap, which is too narrow in such crystals, and leave out excitons, which lower a real edge and so take back much of that error, or reverse it. In our two tests, that gap lay 0.3 and 0.4 eV above the measured edge of absorption.", "Coordinates of k are in the reciprocal axes of the conventional cell.", "The remaining notes are on the crystal's structure and ground state.", "In a crystal of molecules, the gap in r²SCAN+rVV10 was typically 35 to 45% narrower than by G₀W₀ in our tests."], "values": {"refractive_index_at_long_wavelengths": 1.76, "electronic_permittivity": 3.1, "refractive_index_at_589_nm": 1.81, "refractive_index_at_589_nm_by_polarisation": {"at 16° from c": 1.64, "along b": 1.79, "at 37° from a": 1.99}, "birefringence_at_long_wavelengths": 0.301, "birefringence_at_589_nm": 0.355, "abbe_number": 19, "onset_of_direct_absorption_at_1_per_μm_eV": 3.83, "onset_above_band_gap_eV": 0.07, "onset_of_direct_absorption_at_10_per_μm_eV": 3.88, "direct_absorption_at_589_nm_per_μm": 0, "efficiency_of_an_ideal_solar_cell_0.5_μm_thick_by_direct_absorption_percent": 0.2}, "structure": {"cell": {"a": 6.455, "b": 10.899, "c": 7.872, "beta": 110.5}, "sites": [["C", "2a", 0.0196, 0, 0.0625], ["C", "2a", 0.1641, 0.9975, 0.2323], ["C", "2a", 0.1791, 0.3895, 0.5025], ["C", "2a", 0.2015, 0.5538, 0.9914], ["C", "2a", 0.2474, 0.6536, 0.898], ["C", "2a", 0.2498, 0.5174, 0.5224], ["C", "2a", 0.3278, 0.2987, 0.5409], ["C", "2a", 0.3732, 0.5067, 0.1408], ["C", "2a", 0.3704, 0.1525, 0.905], ["C", "2a", 0.3918, 0.9478, 0.2822], ["C", "2a", 0.4145, 0.0546, 0.8091], ["C", "2a", 0.4287, 0.8248, 0.3799], ["C", "2a", 0.4593, 0.702, 0.9488], ["H", "2a", 0.0025, 0.3741, 0.4436], ["H", "2a", 0.0659, 0.9593, 0.9546], ["H", "2a", 0.1193, 0.0327, 0.3439], ["H", "2a", 0.1148, 0.6936, 0.7854], ["H", "2a", 0.2046, 0.1901, 0.8644], ["H", "2a", 0.2772, 0.2042, 0.5088], ["H", "2a", 0.2638, 0.7433, 0.511], ["H", "2a", 0.2839, 0.0159, 0.6942], ["H", "2a", 0.3408, 0.4306, 0.2166], ["H", "2a", 0.3478, 0.7553, 0.2773], ["H", "2a", 0.439, 0.9379, 0.162], ["H", "2a", 0.4908, 0.7781, 0.8728], ["O", "2a", 0.1227, 0.603, 0.4585], ["O", "2a", 0.3385, 0.823, 0.5205], ["O", "2a", 0.4641, 0.5426, 0.604]], "relaxed_in": "r²SCAN+rVV10", "starting_structure": "a measured one from the Crystallography Open Database"}, "ground_state": {"method": "r²SCAN+rVV10", "program": "dft", "energy_above_hull_meV_per_atom": 227, "magnetic_order": "none"}, "notes_on_the_results": {"notes": ["Every transition is moved up by 0.81 eV, which makes the least direct gap 3.83 eV, as in HSE06. The band gap in HSE06 is 3.76 eV, and without phonons nothing is absorbed between the two.", "The transition across r²SCAN+rVV10's least direct gap, at a point near k = (0.03, 0, 0.12), is weak: its Kane energy 2|p|²/m is 0.11 eV, as a mean over polarisations. The first transition at that point whose mean Kane energy is 1 eV or more lies 0.81 eV higher. But absorption is strong just above that gap, so the transition across the least direct gap doesn't describe the edge.", "Some polarisation reaches 1 per μm at 3.83 eV, and at 4.59 eV all of them do, a spread of 0.76 eV. The first polarisation lies along b and the last at 31° from c, 90° apart. In between, the strongest absorption falls back to 0.01 per μm, at 4.45 eV.", "Up to 11 eV, the mean ε₂, smoothed by 0.1 eV, has 5 peaks, of which the lowest in energy and the most prominent are 0.97 at 4.0 eV, 5.5 at 4.9 eV, 3.2 at 5.5 eV and 3.3 at 6.2 eV."]}, "run_times": {"this_property": ["HSE06 single point with band energies (56 atoms, 24 k-points, bands at 5 k-points): 34 s on 32 vCPUs (AMD EPYC).", "r²SCAN+rVV10 single point with independent-particle optics (56 atoms, 40 k-points, 212 bands, k·p interpolation between the k-points): 46 s on 16 vCPUs (AMD EPYC).", "r²SCAN+rVV10 single point with independent-particle optics (56 atoms, 40 k-points, 1 k-point for the optics, 77 empty bands): 34 s on 16 vCPUs (AMD EPYC).", "Together these used 39 vCPU-minutes."]}}